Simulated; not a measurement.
{"formula": "AgTaF6", "space_group": "P4_2/mcm", "property": "orbital make-up of the electronic states", "method": {"name": "r²SCAN, with Löwdin's projections of the states", "program": "our DFT code", "known_error": "In our tests on 61 crystals, our DFT code and VASP agreed within 0.05 eV on a centre and 1 point on a share nine times in ten, but another choice of orbitals often changes a share by 10 to 60% of itself, and typically moves a centre by 0.1 eV, or by 0.3 for an early metal's d and 0.7 for a metal's p."}, "notes": ["Our DFT code projects the states on free atoms' orbitals, made orthogonal by Löwdin's method, and our own script averages over energy, so counts and shares are approximate.", "A shell's centre is the mean energy of the middle 80% of its filled states, over all its element's atoms, and its marks are the means around their 10% and 90% points. Its count includes its share of the bonds, so a formally empty shell has one too.", "What a shell has below the lowest energy that is counted, as in the 2s bands of N, O and F, is left out, so its count can be short.", "Energies are from the valence-band top, and states are counted down to −12 eV. A shell may have gaps between its marks, so its centre is a mean and needn't be a level. Weight in a distant band can pull a mark far out, and the centre too.", "The shares of the highest filled and the lowest empty state are means over any states that are degenerate with them. Those within 0.3 eV can differ, since a flatter band nearby can outweigh that state.", "The rest of the states lies in shells that aren't named, such as most elements' outer s, or in no orbital, as between the atoms. At the lowest empty state it is so large that the named shells are a poor description. Most metals' empty p shells aren't projected on, so their neighbours' counts and shares take in part of that weight.", "These states are calculated without spin–orbit coupling, which would split Ta 5d.", "The remaining notes are on the crystal's structure and ground state.", "r²SCAN puts Cu's and Ag's filled d levels too high, so such a compound's gap is typically 1 to 2 eV too narrow, and can close.", "With spin–orbit coupling a gap in r²SCAN is usually too narrow, so it needn't be nearer the real one than the gap without."], "values": {"filled_shells": {"Ag 4d": {"electrons_per_atom": 10.0, "centre_eV": -0.39, "lower_mark_eV": -1.3, "upper_mark_eV": -0.1}, "Ta 5d": {"electrons_per_atom": 2.0, "centre_eV": -5.63, "lower_mark_eV": -6.4, "upper_mark_eV": -4.7}, "F 2p": {"electrons_per_atom": 5.5, "centre_eV": -4.18, "lower_mark_eV": -6.0, "upper_mark_eV": -3.1}}, "shares_within_0.3_eV_of_the_valence_band_top_percent": {"Ag 4d": 91, "F 2p": 8, "the rest": 1}, "shares_within_0.3_eV_of_the_conduction_band_bottom_percent": {"Ta 5d": 69, "F 2p": 20, "the rest": 12}, "shares_of_the_highest_filled_state_percent": {"Ag 4d": 87, "F 2p": 12, "the rest": 1}, "shares_of_the_lowest_empty_state_percent": {"Ta 5d": 25, "F 2p": 7, "the rest": 68}}, "structure": {"cell": {"a": 5.007, "c": 9.383}, "sites": [["Ag", "2b", 0, 0, 0.25], ["Ta", "2c", 0.5, 0.5, 0], ["F", "4i", 0.2303, 0.2303, 0], ["F", "8o", 0.308, 0.308, 0.3575]], "relaxed_in": "r²SCAN", "starting_structure": "a measured one from the Crystallography Open Database"}, "ground_state": {"method": "r²SCAN", "program": "our DFT code", "energy_above_hull_meV_per_atom": 0, "magnetic_order": "none"}, "run_times": {"this_property": ["Our DFT code, r²SCAN single point with density of states (16 atoms, 75 k-points, 726-point k-mesh for the density of states): 9 s on 16 vCPUs (AMD EPYC)."]}}